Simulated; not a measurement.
{"formula": "NaCuSc2Cl8", "space_group": "P-1", "property": "spin–orbit splittings at the band edges", "method": {"name": "r²SCAN with spin–orbit coupling", "program": "dft", "known_error": "In our tests on 11 semiconductors with no atom heavier than tellurium, r²SCAN's split-off energies were typically 5% under the measured ones (in Carrier and Wei, arXiv:cond-mat/0403409), while its gaps are usually too narrow, and its spin splittings have had only one test against measurement (Sakano et al., arXiv:1205.3005)."}, "notes": ["The bands, and so the gap, were made self-consistent with spin–orbit coupling, with no atom moved.", "The crystal has an inversion, which with time reversal keeps every level twofold, so no band's spins are split.", "The remaining notes are on the crystal's structure and ground state.", "r²SCAN binds monovalent Cu in halides too weakly against divalent Cu and the metal, by 0.3 to 0.5 eV for each Cu atom in our tests against measurement. So it makes the real CuCl, CuBr and CuI unstable, and halides with less Cu too stable.", "r²SCAN+rVV10 puts Cu's and Ag's filled d levels too high, so such a compound's gap is typically 1 to 2 eV too narrow, and can close."], "values": {"r²SCAN_gap_without_the_coupling_eV": 1.11, "r²SCAN_gap_with_the_coupling_eV": 1.1, "valence_top_at": "Γ", "conduction_bottom_at": "Γ", "valence_spin_splitting_meV": 0, "valence_spin_splitting_coefficient_α_eV_Å": 0, "conduction_spin_splitting_meV": 0, "conduction_spin_splitting_coefficient_α_eV_Å": 0}, "structure": {"cell": {"a": 6.236, "b": 6.785, "c": 7.433, "alpha": 85.38, "beta": 89.75, "gamma": 66.79}, "sites": [["Na", "1a", 0, 0, 0], ["Cu", "1b", 0, 0, 0.5], ["Sc", "2i", 0.0154, 0.4893, 0.2552], ["Cl", "2i", 0.1983, 0.759, 0.7202], ["Cl", "2i", 0.2497, 0.274, 0.0049], ["Cl", "2i", 0.2571, 0.273, 0.5285], ["Cl", "2i", 0.2482, 0.6982, 0.2476]], "relaxed_in": "r²SCAN+rVV10", "starting_structure": "a calculated one from the Alexandria database"}, "ground_state": {"method": "r²SCAN+rVV10", "program": "dft", "energy_above_hull_meV_per_atom": 53, "magnetic_order": "none"}, "notes_on_the_results": {"notes": ["Without the coupling, neither edge is a threefold level that lies clear of the other bands, so no split-off energy is given."]}, "run_times": {"this_property": ["r²SCAN single point (12 atoms, 48 k-points): 15 s on 4 vCPUs (Intel Xeon).", "r²SCAN single point (12 atoms, 144 k-points): 6 s on 16 vCPUs (AMD EPYC).", "r²SCAN single point with band energies (12 atoms, 48 k-points, bands at 124 k-points): 5 s on 16 vCPUs (AMD EPYC).", "r²SCAN single point with band energies (12 atoms, 48 k-points, bands at 7 k-points): 14 s on 4 vCPUs (Intel Xeon).", "r²SCAN+SOC single point with band energies (12 atoms, 48 k-points, with a search for the band edges over many further k-points): 21 s on 16 vCPUs (Intel Xeon).", "Together these used 10 vCPU-minutes."]}}